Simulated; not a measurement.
{"material": "P6₃/mmc Zr(10-11) on I4₁/amd Mo₂N(001)", "family": "joints between two conductors", "design": {"substrate": "Mo2N", "film": "Zr", "fit": 1}, "method": "One abrupt interface between two stoichiometric slabs in vacuum, at 0 K, with the film strained to the substrate. Indices are on the axes of each space group's standard setting. Each crystal was relaxed beforehand in r²SCAN+rVV10 in VASP. The learned potential PET-MAD ranked its faces and endings, and with D3 chose the arrangement, and but for magnetic metals and some other magnets set the film's thinning and inner displacements and each slab's far face, which DFT holds as they are. r²SCAN+rVV10 in our DFT code (PAW, 480 eV, dipole correction) relaxed up to 6 Å on each side of the interface, and the same atoms of each slab alone, for up to three pairs of endings. The values are those of the pair with the highest work of separation less the cost of its two cuts, which is the potential's less what the bare slabs gain in DFT.", "check_against_measurements": {"summary": "The works were compared with published values for 30 pairs. The 6 pairs of solid elements, whose values rest on estimated surface energies, were 0.27 J/m² off (root mean square), but the 24 of a metal on a carbide, nitride or boride, mostly measured as liquid drops and then raised by 28% (the median by which the solid metals' calculated surface energies exceed their liquids' measured surface tensions), were 1.3 J/m² too high on average, and their differences hardly beat predicting none (1.15 against 1.26 J/m²). The work functions of 41 faces, nearly all of elements, were 0.31 eV off, and 0.11 eV too low on average. Works between other compounds, and the distance, are unchecked. About a fifth of the library was added after this comparison: most of its magnets, ordered alloys and semimetals, every crystal of over 24 atoms, and those with Pr, Nd or a noble gas.", "properties": {"work of separation": {"bar": "missed, with an error in a change of 1.18 J/m², against a bar of 0.45 and 1.44 for predicting no change", "least_change_taken_as_resolved": "1.45 J/m²"}, "contact potential": {"bar": "missed, with an error in a change of 0.41 eV, against a bar of 0.30 and 0.82 for predicting no change", "least_change_taken_as_resolved": "0.45 eV"}}}, "warnings": ["Nothing tests how far the two crystals would react in time, or whether this interface could be grown. Other faces, endings or oxygen contents can give very different values."], "substrate": {"formula": "Mo2N", "space_group": "I4_1/amd", "lattice_lengths_A": [4.255, 4.255, 7.913], "face": "(001)", "cells_in_the_ending": 1, "outer_planes_before_relaxing": "Mo₂N, Mo₂N at 2.1 Å", "on_the_relaxed_bare_face": "each element's outermost atom lies at a depth of 0.0 Å for N and 0.3 Å for Mo", "bare_work_function_eV": 3.77}, "film": {"formula": "Zr", "space_group": "P6_3/mmc", "lattice_lengths_A": [3.236, 3.236, 5.14], "face": "(10-11)", "cells_in_the_ending": 1, "outer_planes_before_relaxing": "Zr, Zr at 0.4 Å, Zr at 2.5 Å, Zr at 2.9 Å", "note": "The lattice lengths are the unstrained crystal's, and the bare levels the strained film's.", "bare_work_function_eV": 4.01}, "fit": "3 cells of Zr(10-11) on 3 of Mo₂N(001), with [2-1-1-3] along [110], in 54.3 Å² and 84 atoms; the film is strained by +0.5% and −4.9% in the plane and +2.4% along its normal", "values": {"work_of_separation_J_per_m2": 4.34, "shortest_distance_across_A": 2.23, "contact_potential_eV": 0.24}, "standard_errors": {}, "definitions": {"work_of_separation_J_per_m2": "The energy to part the interface into two relaxed slabs, with the film still strained.", "shortest_distance_across_A": "The shortest distance between an atom of the substrate and one of the film.", "contact_potential_eV": "The film's work function less the substrate's, on the bare faces that join."}, "search": ["the learned potential PET-MAD, with D3's dispersion, relaxed 32 placings, and has a work of separation of 4.62 J/m² for this one", "Mo₂N ends, before relaxing and in one cell of its face, in Mo₂N, Mo₂N at 2.1 Å", "Zr ends, before relaxing and in one cell of its face, in Zr, Zr at 0.4 Å, Zr at 2.5 Å, Zr at 2.9 Å"], "other_endings": [], "bonding": "shortest distance across 2.23 Å (Zr–N, the film's atom first); contacts within 1.17 times their covalent radii and 0.7 Å of both atoms' shortest: Zr–N 5.5 per nm² at 2.23–2.24 Å, Zr–Mo 27.6 per nm² at 2.80–3.56 Å", "structure": {"cell_A": [[4.255, 4.255, 0.0], [-8.51, 4.255, 0.0], [0.0, 0.0, 35.84]], "symbols": "Mo N Mo Mo N Mo Mo N Mo Mo N Mo Mo N Mo Mo N Mo Mo N Mo Mo N Mo Mo N Mo Mo N Mo Mo N Mo Mo N Mo Mo N Mo Mo N Mo Mo N Mo Mo N Mo Mo N Mo Mo N Mo Zr Zr Zr Zr Zr Zr Zr Zr Zr Zr Zr Zr Zr Zr Zr Zr Zr Zr Zr Zr Zr Zr Zr Zr Zr Zr Zr Zr Zr Zr", "substrate_atoms": 54, "positions_from_the_learned_potential_A": [[-2.15, 6.51, 6.96], [-4.28, 6.31, 6.67], [-4.27, 4.22, 7.01], [-2.15, 4.26, 8.72], [-2.17, 6.36, 8.96], [-0.03, 6.33, 8.84], [-4.29, 4.28, 10.76], [-2.18, 4.26, 10.84], [-2.11, 6.39, 11.03], [-4.25, 6.39, 12.62], [-4.19, 4.26, 12.86], [-6.34, 4.23, 12.92], [-2.09, 6.38, 14.73], [-4.23, 6.39, 14.67], [-4.27, 4.24, 14.97], [-2.08, 4.26, 16.66], [-2.11, 6.36, 16.77], [-4.19, 2.13, 16.79], [2.1, 2.26, 6.96], [-0.03, 2.05, 6.67], [-4.27, 8.48, 7.01], [-6.41, 4.26, 8.72], [2.09, 2.11, 8.96], [-4.28, 6.33, 8.84], [-0.03, 0.02, 10.76], [-6.43, 4.26, 10.84], [-6.37, 6.39, 11.03], [-0.03, 2.13, 12.62], [-8.44, 4.26, 12.87], [2.19, 4.28, 12.92], [-6.34, 6.38, 14.85], [0.06, 2.13, 14.66], [-8.46, 4.25, 15.0], [-6.38, 4.2, 16.78], [-6.34, 6.38, 16.91], [-4.29, 6.32, 16.75], [-2.15, 2.26, 6.96], [-0.03, 6.31, 6.67], [-0.01, 4.22, 7.01], [2.1, 4.26, 8.72], [-2.17, 2.11, 8.96], [-0.03, 2.08, 8.84], [-0.03, 4.28, 10.76], [2.08, 4.26, 10.84], [-2.11, 2.13, 11.03], [-0.02, 6.38, 12.63], [0.07, 4.25, 12.86], [-2.08, 4.26, 12.94], [-2.08, 2.14, 14.73], [-4.21, 2.13, 14.66], [0.12, 4.27, 14.98], [2.22, 4.31, 16.77], [-2.05, 2.15, 16.77], [0.12, 2.18, 16.75], [1.83, 3.53, 29.17], [0.21, 1.03, 28.8], [-2.1, 1.35, 26.86], [0.46, 3.07, 26.37], [-0.35, 0.69, 24.27], [0.86, 5.08, 23.89], [0.07, 2.68, 21.69], [2.68, 4.33, 21.43], [0.41, 4.65, 19.07], [-1.68, 2.51, 18.94], [-3.85, 2.11, 29.17], [-1.21, 3.87, 28.8], [-3.52, 4.18, 26.86], [-0.95, 5.9, 26.37], [-1.77, 3.53, 24.27], [-4.81, 3.66, 23.89], [-1.39, 5.42, 21.8], [-3.15, 2.82, 21.48], [-4.5, 3.98, 18.94], [-2.27, 6.05, 18.94], [-5.27, 4.95, 29.17], [-2.63, 6.7, 28.8], [-4.94, 7.02, 26.86], [-6.63, 4.49, 26.37], [-3.19, 6.37, 24.27], [-6.23, 6.5, 23.89], [-6.85, 4.14, 21.6], [-4.35, 5.86, 21.43], [2.03, 2.1, 19.1], [-4.23, 8.44, 18.88]], "relaxed_positions_A": [[-2.15, 6.51, 6.96], [-4.28, 6.31, 6.67], [-4.27, 4.22, 7.01], [-2.15, 4.26, 8.72], [-2.17, 6.36, 8.96], [-0.03, 6.33, 8.84], [-4.29, 4.28, 10.76], [-2.18, 4.26, 10.84], [-2.11, 6.39, 11.03], [-4.26, 6.38, 12.66], [-4.24, 4.25, 12.87], [-6.37, 4.24, 12.95], [-2.13, 6.37, 14.75], [-4.26, 6.39, 14.73], [-4.24, 4.24, 14.99], [-2.09, 4.25, 16.7], [-2.12, 6.35, 16.81], [-4.2, 2.13, 16.87], [2.1, 2.26, 6.96], [-0.03, 2.05, 6.67], [-4.27, 8.48, 7.01], [-6.41, 4.26, 8.72], [2.09, 2.11, 8.96], [-4.28, 6.33, 8.84], [-0.03, 0.02, 10.76], [-6.43, 4.26, 10.84], [-6.37, 6.39, 11.03], [-0.02, 2.13, 12.66], [-8.49, 4.25, 12.88], [2.15, 4.25, 12.94], [-6.38, 6.39, 14.85], [0.01, 2.12, 14.72], [-8.47, 4.25, 15.0], [-6.4, 4.18, 16.81], [-6.34, 6.38, 16.96], [-4.29, 6.32, 16.82], [-2.15, 2.26, 6.96], [-0.03, 6.31, 6.67], [-0.01, 4.22, 7.01], [2.1, 4.26, 8.72], [-2.17, 2.11, 8.96], [-0.03, 2.08, 8.84], [-0.03, 4.28, 10.76], [2.08, 4.26, 10.84], [-2.11, 2.13, 11.03], [-0.02, 6.38, 12.67], [0.03, 4.25, 12.87], [-2.11, 4.25, 12.95], [-2.12, 2.15, 14.74], [-4.25, 2.12, 14.74], [0.08, 4.27, 14.98], [2.21, 4.33, 16.82], [-2.05, 2.15, 16.8], [0.13, 2.19, 16.81], [1.84, 3.51, 29.27], [0.22, 1.01, 28.89], [-2.09, 1.33, 26.96], [0.47, 3.05, 26.46], [-0.34, 0.67, 24.36], [0.87, 5.06, 23.98], [0.09, 2.67, 21.8], [2.66, 4.32, 21.53], [0.45, 4.69, 19.16], [-1.64, 2.54, 18.97], [-3.84, 2.1, 29.27], [-1.2, 3.85, 28.89], [-3.51, 4.16, 26.96], [-0.94, 5.89, 26.46], [-1.76, 3.51, 24.36], [-4.8, 3.65, 23.98], [-1.36, 5.45, 21.89], [-3.07, 2.84, 21.59], [-4.56, 3.91, 19.0], [-2.36, 5.99, 19.0], [-5.26, 4.93, 29.27], [-2.62, 6.68, 28.89], [-4.93, 7.0, 26.96], [-6.62, 4.47, 26.46], [-3.18, 6.35, 24.36], [-6.22, 6.48, 23.98], [-6.89, 4.12, 21.77], [-4.38, 5.81, 21.54], [2.07, 2.1, 19.19], [-4.23, 8.45, 18.94]], "largest_force_eV_per_A": 0.077}, "run_times": ["structure search with the learned potential PET-MAD and D3 (84 atoms): 97 s on 16 vCPUs (AMD EPYC).", "r²SCAN+rVV10 relaxation of a slab in our DFT code, 3 runs (30 to 84 atoms): 51 to 374 s each on 16 vCPUs (AMD EPYC, Intel Xeon).", "r²SCAN+rVV10 single point of a slab in our DFT code, 3 runs (30 to 84 atoms): 51 to 206 s each on 16 vCPUs (AMD EPYC, Intel Xeon)."]}